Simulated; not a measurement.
{"conductor": "MoSi2 (C11b)", "space_group": "I4/mmm (139)", "shape": "a free-standing (110) film", "atoms_in_the_bare_cut's_repeat": "Mo3Si6", "cover_on_the_upper_face": "O", "nominal_thickness_nm_at_r²SCAN's_lattice": 0.68, "series": ["The (110) films of MoSi2 (C11b), with O on the upper face", "Covers on the 0.68 nm (110) film of MoSi2 (C11b)"], "about": "The ballistic conductance counts the channels that are open along the current, with the atoms at rest. It's the most that this perfect periodic structure could pass, with ideal contacts, and isn't a resistivity: a real line conducts far less once it's longer than a mean free path, and roughness can scatter its surface's states most.", "method": "Plane-wave PAW DFT in VASP, in r²SCAN, PBEsol and RPBE, at 450 eV, with the datasets O, Si and Mo_pv, about 13 Å of vacuum and no dipole correction. The structure is r²SCAN's, and in PBEsol and RPBE it's scaled evenly to that method's own bulk volume, without being relaxed again. The self-consistent run, which gives the work function, has a Gaussian smearing of 0.06 eV, and k-points that span 60 Å or more. In its fixed potential we took the bands and their slopes at 499 k-points in r²SCAN, on a mesh that is 2 times as fine near the Fermi level. Our own script then continued each level linearly across its cell of that mesh, found the chemical potential at 300 K, and averaged the number of open channels over the electrons' energies. The bulk's values are calculated likewise, along the same direction. The nominal thickness is that of a layer that holds the conductor's atoms at the bulk's mean volume for an atom. The adsorption energy is over the bare film and half of a molecule of O2, at 0 K and with no zero-point energy, so a negative one binds. 1 fΩ m² is 10⁻¹⁵ Ω m², and one quantum is 77.5 µS.", "structure_found_by": "It's a flat cut through the crystal. It keeps r²SCAN's bulk lattice along its plane, in the shortest repeat. PBEsol relaxed all its atoms, both as cut and from a shaken start with no symmetry. The shaken one ended no lower, to within 5 meV, so r²SCAN then relaxed the other. Longer repeats and other packings weren't searched, so it needn't be the lowest form, and a real film might reconstruct or break up. One O atom in each repeat was then set on the upper face at 6 places in turn, and the whole film was shaken and relaxed in PBEsol. Those ended up to 0.87 eV apart, and r²SCAN relaxed the lowest, in any symmetry that it nearly had and that cost it no energy. It did the same for the next that was over 0.02 eV higher, and this is the lower of the two. Other coverages, other orders and starts beneath the face weren't tried. The cover has one atom in each repeat of the bare film, or 5.6 per nm². It's perfectly ordered, so it changes the bands but scatters nothing. Its atoms lie 4.5 Å apart, in rows that are 3.9 Å apart and run at 60° to [1-1-1] and 60° to [1-10]. r²SCAN's relaxation has 0.1 eV of smearing, and k-points that span 40 Å or more. With those it also tried a start with parallel moments and one with mixed signs. No moment of 0.1 μB stayed that lowers the cell by 3 meV, so the final runs start with no spin.", "tests": "Our sums gave free electrons' exact conductance within 1% in one, two and three dimensions, but they can miscount at a node or a small gap, usually upwards, unless the mesh there is very fine. Several metals' bulk conductances are within about 1% of those that a second code, our DFT code, gave by another method, and CoSi's and CuAl2's within 3%. A finer mesh moved most tested bulks' by at most about 1%. In seven films, of Cu, Ru, Mo, NiAl, MoP, CoSi and NbAs, a cutoff of 600 eV, 5 Å more vacuum, denser k-points or a finer mesh for the bands moved r²SCAN's conductance by at most 1.1%, its excess energy by 0.4% and its work function by 0.03 eV (0.7%). ", "lab_check": "The conductance hasn't been checked against measurements. The work functions missed our check, on 24 clean faces of ten elements, in films of 1.5 nm or more, against Derry, Kern and Worth's recommended values (as arXiv:1902.07811 quotes them). On average r²SCAN's were 0.28 eV (5.9%) off, PBEsol's 0.20 eV (4.2%) and RPBE's 0.41 eV (8.7%), mostly too low, where our mark was 5%. Their changes between faces were 38 to 43% off, against a mark of 35%, though about 89% had the right sign.", "results": {"r²SCAN": {"ballistic_conductance_along": {"[1-1-1]": {"in_quanta_of_2e2_over_h_per_nm_of_width": 3.34, "per_area_of_the_cross_section_per_fOhm_m2": 0.381, "the_bulk's_per_fOhm_m2": 0.135, "over_the_bulk's": 2.82, "over_the_bare_film's": 0.672, "quanta_with_the_chemical_potential_shifted_by_eV": {"-0.2": 3.48, "-0.1": 3.04, "+0.1": 3.54, "+0.2": 3.89}, "conductivity_over_the_bulk's_if_all_states_had_one_lifetime": 1.72}, "[1-10]": {"in_quanta_of_2e2_over_h_per_nm_of_width": 3.61, "per_area_of_the_cross_section_per_fOhm_m2": 0.412, "the_bulk's_per_fOhm_m2": 0.113, "over_the_bulk's": 3.66, "over_the_bare_film's": 0.631, "quanta_with_the_chemical_potential_shifted_by_eV": {"-0.2": 2.93, "-0.1": 2.87, "+0.1": 3.75, "+0.2": 3.9}, "conductivity_over_the_bulk's_if_all_states_had_one_lifetime": 2.3}}, "density_of_states_at_the_chemical_potential_per_eV_and_atom_of_the_conductor": 0.368, "the_bulk's_density_of_states": 0.0679, "mean_of_the_two_faces'_work_functions_eV": 4.4, "adsorption_energy_eV_per_atom": -3.23}, "PBEsol": {"lengths_scaled_by": 0.9975, "ballistic_conductance_along": {"[1-1-1]": {"in_quanta_of_2e2_over_h_per_nm_of_width": 3.74, "per_area_of_the_cross_section_per_fOhm_m2": 0.427, "the_bulk's_per_fOhm_m2": 0.156, "over_the_bulk's": 2.75, "over_the_bare_film's": 0.696, "quanta_with_the_chemical_potential_shifted_by_eV": {"-0.2": 4.29, "-0.1": 3.44, "+0.1": 3.83, "+0.2": 4.28}, "conductivity_over_the_bulk's_if_all_states_had_one_lifetime": 1.71}, "[1-10]": {"in_quanta_of_2e2_over_h_per_nm_of_width": 4.02, "per_area_of_the_cross_section_per_fOhm_m2": 0.46, "the_bulk's_per_fOhm_m2": 0.122, "over_the_bulk's": 3.78, "over_the_bare_film's": 0.706, "quanta_with_the_chemical_potential_shifted_by_eV": {"-0.2": 3.71, "-0.1": 3.29, "+0.1": 4.02, "+0.2": 4.16}, "conductivity_over_the_bulk's_if_all_states_had_one_lifetime": 2.4}}, "density_of_states_at_the_chemical_potential_per_eV_and_atom_of_the_conductor": 0.397, "the_bulk's_density_of_states": 0.0801, "mean_of_the_two_faces'_work_functions_eV": 4.5, "adsorption_energy_eV_per_atom": -3.25}, "RPBE": {"lengths_scaled_by": 1.0085, "ballistic_conductance_along": {"[1-1-1]": {"in_quanta_of_2e2_over_h_per_nm_of_width": 3.43, "per_area_of_the_cross_section_per_fOhm_m2": 0.388, "the_bulk's_per_fOhm_m2": 0.145, "over_the_bulk's": 2.67, "over_the_bare_film's": 0.64, "quanta_with_the_chemical_potential_shifted_by_eV": {"-0.2": 4.46, "-0.1": 3.34, "+0.1": 3.6, "+0.2": 4.1}, "conductivity_over_the_bulk's_if_all_states_had_one_lifetime": 1.64}, "[1-10]": {"in_quanta_of_2e2_over_h_per_nm_of_width": 3.6, "per_area_of_the_cross_section_per_fOhm_m2": 0.407, "the_bulk's_per_fOhm_m2": 0.116, "over_the_bulk's": 3.51, "over_the_bare_film's": 0.645, "quanta_with_the_chemical_potential_shifted_by_eV": {"-0.2": 3.78, "-0.1": 3.06, "+0.1": 3.62, "+0.2": 3.78}, "conductivity_over_the_bulk's_if_all_states_had_one_lifetime": 2.19}}, "density_of_states_at_the_chemical_potential_per_eV_and_atom_of_the_conductor": 0.425, "the_bulk's_density_of_states": 0.0802, "mean_of_the_two_faces'_work_functions_eV": 4.33, "adsorption_energy_eV_per_atom": -2.82}}, "agreement_on_the_conductance_per_area": {"[1-1-1]": {"range_across_methods_as_percent_of_their_mean": 12, "it_is": "above the bulk's in every method"}, "[1-10]": {"range_across_methods_as_percent_of_their_mean": 12, "it_is": "above the bulk's in every method"}}, "inside_the_film": {"about": "In r²SCAN. The shares of the conductance along [1-1-1] weigh each state by its projections on the atoms' spheres, which favour d orbitals.", "layers": 3, "spacings_of_the_top_layers_in_the_bulk_and_here_A": [[2.265, 2.228], [2.265, 2.222]], "the_cover": {"atoms_per_nm2": 5.6, "height_over_the_conductor's_highest_atom_A": 1.17, "bonds_within_1.25_times_its_shortest_A": {"Si": [1.81, 1.81], "Mo": [2.25]}, "percent_of_the_conductance": 4.4}, "percent_of_the_conductance_by_layer_from_the_top": [["MoSi2", 29.9], ["MoSi2", 11.1], ["MoSi2", 54.6]]}, "structure_in_r²SCAN": {"repeat_A": [[4.5187, 0.0, 0.0], [2.2478, 3.9199, 0.0]], "currents'_directions": {"[1-1-1]": [1.0, 0.0, 0.0], "[1-10]": [0.501, -0.865, 0.0]}, "atoms_A": [["Si", 4.382, 2.66, 7.512], ["Si", 2.185, 1.387, 7.512], ["Mo", -0.098, 0.061, 7.587], ["Si", 1.001, 0.716, 9.746], ["Si", 5.553, 3.353, 9.746], ["Mo", 3.276, 2.037, 9.785], ["Si", 4.469, 2.593, 12.017], ["Si", 2.2, 1.279, 12.017], ["Mo", -0.058, -0.008, 11.929], ["O", 3.121, 2.305, 13.191]]}, "run_times": ["r²SCAN relaxation of a bulk crystal, in VASP, 2 runs (3 atoms): 66 to 120 s each on 16 vCPUs (AMD EPYC).", "r²SCAN bands of a bulk crystal, in VASP (3 atoms): 1,870 s on 32 vCPUs (AMD EPYC).", "PBEsol relaxation of a bulk crystal, in VASP, 2 runs (3 atoms): 22 to 82 s each on 16 vCPUs (AMD EPYC).", "PBEsol bands of a bulk crystal, in VASP (3 atoms): 636 s on 32 vCPUs (AMD EPYC).", "RPBE relaxation of a bulk crystal, in VASP, 2 runs (3 atoms): 21 to 88 s each on 16 vCPUs (AMD EPYC).", "RPBE bands of a bulk crystal, in VASP (3 atoms): 575 s on 32 vCPUs (AMD EPYC).", "PBEsol relaxation of a film, in VASP, 10 runs (9 to 10 atoms): 102 to 918 s each on 16 vCPUs (AMD EPYC, Intel Xeon).", "r²SCAN relaxation of a film, in VASP, 3 runs (9 to 10 atoms): 435 to 964 s each on 16 vCPUs (AMD EPYC, Intel Xeon).", "r²SCAN single point of a film, in VASP, 7 runs (9 to 10 atoms): 140 to 650 s each on 16 vCPUs (AMD EPYC, Intel Xeon).", "r²SCAN bands of a film, in VASP, 2 runs (9 to 10 atoms): 2,652 to 4,228 s each on 16 vCPUs (AMD EPYC).", "r²SCAN single point of a bulk crystal, in VASP (3 atoms): 159 s on 16 vCPUs (Intel Xeon).", "PBEsol bands of a film, in VASP, 2 runs (9 to 10 atoms): 1,379 to 1,416 s each on 16 vCPUs (AMD EPYC, Intel Xeon).", "PBEsol single point of a bulk crystal, in VASP (3 atoms): 127 s on 16 vCPUs (AMD EPYC).", "RPBE bands of a film, in VASP, 2 runs (9 to 10 atoms): 1,254 to 1,451 s each on 16 vCPUs (AMD EPYC, Intel Xeon).", "RPBE single point of a bulk crystal, in VASP (3 atoms): 90 s on 16 vCPUs (Intel Xeon).", "r²SCAN relaxation of a molecule, in VASP, 2 runs (2 atoms): 24 to 63 s each on 16 vCPUs (AMD EPYC).", "r²SCAN single point of a molecule, in VASP (2 atoms): 34 s on 16 vCPUs (AMD EPYC).", "PBEsol single point of a film, in VASP (9 atoms): 121 s on 16 vCPUs (AMD EPYC).", "PBEsol relaxation of a molecule, in VASP, 2 runs (2 atoms): 14 to 30 s each on 16 vCPUs (AMD EPYC).", "PBEsol single point of a molecule, in VASP (2 atoms): 14 s on 16 vCPUs (AMD EPYC).", "RPBE single point of a film, in VASP (9 atoms): 97 s on 16 vCPUs (AMD EPYC).", "RPBE relaxation of a molecule, in VASP, 2 runs (2 atoms): 17 to 28 s each on 16 vCPUs (AMD EPYC).", "RPBE single point of a molecule, in VASP (2 atoms): 13 s on 16 vCPUs (AMD EPYC)."]}